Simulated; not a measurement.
{"formula": "CaTi(PO4)2", "space_group": "C2/c", "property": "refractive index and optical absorption", "method": {"name": "r²SCAN by independent particles, moved to HSE06's gap, without excitons, local fields, phonons or spin–orbit coupling", "program": "dft", "known_error": "In our tests on 54 crystals with direct gaps over 1.2 eV, it missed the refractive index measured below the gap by 3% on average, while Abbe numbers were about a quarter too high, and absorption near the edge was often only half the measured."}, "notes": ["The onsets share the error of HSE06's gap. In our tests on 35 oxides of early transition metals to which it gave over 4 eV, HSE06's gap was always wider than the measured one, mostly an edge of absorption, by 1.0 eV on average.", "Coordinates of k are in the reciprocal axes of the conventional cell.", "The remaining notes are on the crystal's structure and ground state.", "In a wide-gap oxide of Ti, V, Nb, Ta, Mo or W, the gap in r²SCAN is typically 0 to 15% below the measured edge of absorption, by our tests."], "structure": {"cell": {"a": 15.896, "b": 5.19, "c": 7.981, "beta": 117.79}, "sites": [["Ca", "4e", 0, 0.6664, 0.25], ["Ti", "4c", 0.25, 0.25, 0], ["P", "8f", 0.1371, 0.2339, 0.2511], ["O", "8f", 0.0405, 0.2819, 0.0874], ["O", "8f", 0.1385, 0.0269, 0.8477], ["O", "8f", 0.16, 0.4576, 0.3968], ["O", "8f", 0.2181, 0.2265, 0.1979]], "relaxed_in": "r²SCAN", "starting_structure": "a guess, made by putting other elements into another crystal's structure, and relaxing or resizing it with learned potentials"}, "values": {"refractive_index_at_long_wavelengths": 1.81, "electronic_permittivity": 3.27, "refractive_index_at_589_nm": 1.85, "refractive_index_at_589_nm_by_polarisation": {"at 53° from a": 1.82, "along b": 1.82, "at 25° from c": 1.9}, "birefringence_at_long_wavelengths": 0.071, "birefringence_at_589_nm": 0.083, "abbe_number": 28, "onset_of_direct_absorption_at_1_per_μm_eV": 4.43, "onset_above_band_gap_eV": 0.03, "onset_of_direct_absorption_at_10_per_μm_eV": 4.83, "direct_absorption_at_589_nm_per_μm": 0, "efficiency_of_an_ideal_solar_cell_0.5_μm_thick_by_direct_absorption_percent": 0.0}, "ground_state": {"method": "r²SCAN", "program": "dft", "energy_above_hull_meV_per_atom": 5, "magnetic_order": "none"}, "notes_on_the_results": {"notes": ["Every transition is moved up by 1.33 eV, which makes the least direct gap 4.40 eV, as in HSE06. That is also its band gap.", "The transition across r²SCAN's least direct gap, at the zone-boundary point k = (1, 0, 0), is forbidden or nearly so: its Kane energy 2|p|²/m is under 0.01 eV. The first transition at that point whose mean Kane energy is 1 eV or more lies 0.54 eV higher.", "Some polarisation reaches 1 per μm at 4.41 eV, and at 4.70 eV all of them do, a spread of 0.28 eV. The first polarisation lies along b and the last at 20° from c, 90° apart.", "Up to 11 eV, the mean ε₂, smoothed by 0.1 eV, has peaks of 4.0 at 5.4 eV, 1.9 at 6.9 eV and 2.5 at 9.9 eV."]}, "run_times": {"this_property": ["HSE06 single point with band energies (24 atoms, 30 k-points, bands at 4 k-points): 22 s on 16 vCPUs (AMD EPYC).", "r²SCAN single point with independent-particle optics (24 atoms, 60 k-points, 30-point k-mesh for the optics, 166 bands, k·p interpolation between the k-points): 89 s on 4 vCPUs (AMD EPYC).", "r²SCAN single point with independent-particle optics (24 atoms, 60 k-points, 1 k-point for the optics, 57 empty bands): 24 s on 4 vCPUs (AMD EPYC).", "Together these used 13 vCPU-minutes."]}}